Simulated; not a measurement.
{"formula": "Y6Ag5Ge", "space_group": "Cmmm", "property": "orbital make-up of the electronic states", "method": {"name": "r²SCAN, with Löwdin's projections of the states", "program": "our DFT code", "known_error": "In our tests on 61 crystals, our DFT code and VASP agreed within 0.05 eV on a centre and 1 point on a share nine times in ten, but another choice of orbitals often changes a share by 10 to 60% of itself, and typically moves a centre by 0.1 eV, or by 0.3 for an early metal's d and 0.7 for a metal's p."}, "notes": ["Our DFT code projects the states on free atoms' orbitals, made orthogonal by Löwdin's method, and our own script averages over energy, so counts and shares are approximate.", "A shell's centre is the mean energy of the middle 80% of its filled states, over all its element's atoms, and its marks are the means around their 10% and 90% points. Its count includes its share of the bonds, so a formally empty shell has one too.", "Energies are from the Fermi level, and states are counted down to −12 eV, or −17 for Y 4d, Ge 4s and Ge 4p. A shell may have gaps between its marks, so its centre is a mean and needn't be a level. Weight in a distant band can pull a mark far out, and the centre too.", "Densities of states are of both spins, and are converged to about 5%, except beside narrow peaks and in dips. Those at the Fermi level are averaged over about 0.1 eV, so beside a steep edge they take in its tail.", "The rest of the states lies in shells that aren't named, such as most elements' outer s, or in no orbital, as between the atoms. Most metals' empty p shells aren't projected on, so their neighbours' counts and shares take in part of that weight.", "The d shell of Y is wide enough to take in part of the neighbours' states, so its weight in the filled states and at the Fermi level can be too high."], "structure": {"cell": {"a": 5.088, "b": 15.421, "c": 7.223}, "sites": [["Y", "4k", 0, 0, 0.2559], ["Y", "8n", 0, 0.3355, 0.2494], ["Ag", "2b", 0.5, 0, 0], ["Ag", "4i", 0, 0.1664, 0], ["Ag", "4j", 0, 0.1761, 0.5], ["Ge", "2c", 0.5, 0, 0.5]], "relaxed_in": "r²SCAN", "starting_structure": "a calculated one from the Alexandria database"}, "values": {"filled_shells": {"Y 4d": {"electrons_per_atom": 2.1, "centre_eV": -2.07, "lower_mark_eV": -5.4, "upper_mark_eV": -0.3}, "Ag 4d": {"electrons_per_atom": 9.7, "centre_eV": -5.28, "lower_mark_eV": -5.6, "upper_mark_eV": -4.8}, "Ge 4s": {"electrons_per_atom": 1.4, "centre_eV": -8.67, "lower_mark_eV": -8.9, "upper_mark_eV": -6.1}, "Ge 4p": {"electrons_per_atom": 3.3, "centre_eV": -2.34, "lower_mark_eV": -4.4, "upper_mark_eV": -0.9}}, "states_at_the_fermi_level_per_eV_per_atom": 0.6, "mean_states_per_eV_per_atom_in_ranges_from_the_fermi_level": {"−1.5 to 0 eV": 0.54, "−0.3 to 0 eV": 0.55, "0 to 0.3 eV": 0.77, "0 to 1.5 eV": 0.86}, "shares_at_the_fermi_level_percent": {"Y 4d": 70, "Ge 4p": 4, "Ag 4d": 4, "the rest": 22}, "states_at_the_fermi_level_per_eV_per_atom_of_its_element": {"Y 4d": 0.84, "Ag 4d": 0.056, "Ge 4s": 0.011, "Ge 4p": 0.29}}, "ground_state": {"method": "r²SCAN", "program": "our DFT code", "energy_above_hull_meV_per_atom": 36, "magnetic_order": "none"}, "notes_on_the_results": {"notes": ["Within 1.5 eV of the Fermi level the density of states, per eV and atom and averaged over about 0.1 eV, is highest (1.35) at +0.45 eV. It stays above half of that from +0.08 to +0.68 eV. Within 1.5 eV of the Fermi level it is lowest (0.27) at +0.85 eV."]}, "run_times": {"this_property": ["Our DFT code, r²SCAN single point with density of states (12 atoms, 320 k-points, 1,764-point k-mesh for the density of states): 47 s on 16 vCPUs (AMD EPYC)."]}}